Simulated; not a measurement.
{"formula": "Ni2PtSi2", "space_group": "P4/mbm", "property": "optical response and colour of a metal", "method": {"name": "r²SCAN", "program": "dft", "known_error": "In our tests on 21 metals, its reflectance near 633 nm missed the measured one by 4 percentage points in the median, but by 19 to 28 in copper, TiN and AuAl₂, and in an earlier test by 38 in VN."}, "notes": ["The spectrum is that of independent particles, without local fields or spin–orbit coupling. The free electrons' damping isn't calculated, but taken as 0.1 eV. The transitions between bands are smeared by 0.1 eV, and their lifetimes, which would smooth peaks and dips, are left out.", "A reflectance is a flat surface's at normal incidence, and the colour is that of its mirror reflection in daylight. They and ε are means over polarisations. The film is free-standing and has that mean ε, and the sunlight is AM1.5G. The sphere is far smaller than the wavelength, and a value for a range is a mean over photon energy.", "The lowest plasmon is taken as the first energy at which ε₁ rises through zero with an ε₂ under 2, or under 5 if that zero is sharp. The strongest peak of energy loss can lie far higher. Over 8 eV ε₁ often grazes zero, so the plasmon can be many eV wide, and another zero could have counted. Its energy hasn't been tested against measurement."], "values": {"unscreened_plasma_energy_of_free_electrons_eV": 2.75, "least_unscreened_plasma_energy_over_polarisations_eV": 2.64, "polarisation_of_plasmon_and_onset": "none, as they are those of the mean ε", "lowest_plasmon_eV": 21.34, "interband_onset_eV": null, "reflectance_percent": {"450 nm": 46, "550 nm": 49, "633 nm": 48, "650 nm": 48}, "permittivity_at_633_nm": {"ε1": 7.8, "ε2": 19}, "interband_ε2": {"0.5 eV": 28, "0.75 eV": 26, "1 eV": 30, "1.25 eV": 29, "1.5 eV": 23, "2 eV": 19, "3 eV": 13, "5 eV": 9.2}, "colour_CIELAB": {"L*": 75, "a*": -1, "b*": 2, "C*": 3}, "sunlight_absorbed_by_an_opaque_piece_percent": 49, "daylight_through_a_10_nm_film_percent": 24, "width_of_hyperbolic_range_eV": 0.0, "absorption_of_a_small_sphere_in_water_um2_per_um3": {"400 to 700 nm": 13, "700 to 1350 nm": 4.8}, "mean_interband_ε2_from_800_to_2500_nm": 28}, "structure": {"cell": {"a": 6.461, "c": 2.895}, "sites": [["Ni", "4g", 0.14, 0.64, 0], ["Pt", "2b", 0, 0, 0.5], ["Si", "4h", 0.3536, 0.8536, 0.5]], "relaxed_in": "r²SCAN", "starting_structure": "a calculated one from the Alexandria database"}, "ground_state": {"method": "r²SCAN", "program": "dft", "energy_above_hull_meV_per_atom": 98, "magnetic_order": "none"}, "notes_on_the_results": {"notes": ["The free electrons' plasma energy is 2.75 eV (2.8 across c and 2.6 along c). The mean ε₁ first rises through zero at 0.43 eV, but with an ε₂ of 38 that is too damped to count as a plasmon. The lowest zero that is sharp, or has little loss, is the plasmon at 21.34 eV.", "Up to 8 eV, the mean ε₂ of the transitions between bands has local peaks of 32 at 1.1 eV and 12 at 6.9 eV. It is already over 1 at 0.3 eV, the lowest energy that is looked at, so no onset is given. A clear window, in which it stays under 1 just above the plasmon, is looked for only where the plasmon lies under 5 eV.", "The absorption of a small sphere of it in water has no strong, clear peak between 0.5 and 5 eV, but rises to 36 μm² per μm³ by 5 eV. The sphere's plasmon needs ε₁ near −3.5 and a small ε₂.", "From 2.52 eV to 3.11 eV, ε₁ is negative for one polarisation and positive for another, and that is the widest of several such stretches. But to count as hyperbolic it has to be larger in size than ε₂ in both, and no such range is 0.05 eV wide. Within that stretch it comes nearest at 2.76 eV, where ε is 4.8 + 16i across c and −0.58 + 13i along c."]}, "run_times": {"this_property": ["r²SCAN single point with independent-particle optics (10 atoms, 500 k-points, 134 bands, k·p interpolation between the k-points): 82 s on 4 vCPUs (Intel Xeon)."]}}